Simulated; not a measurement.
{"formula": "ZnIn2TeSe3", "space_group": "P1", "property": "point defect", "of": {"defect": "Se vacancy", "site": ["Se", "1a", 0.6464, 0.6243, 0.7455]}, "method": {"name": "r²SCAN+rVV10 supercell at one k-point, searched from several starting structures in PBEsol, corrected for its size, and set against HSE06's band edges", "program": "VASP 6.6.1, with our DFT code for the band edges and the permittivity, and pydefect 0.10.1 for the correction", "known_error": "Seven anion vacancies' levels were 0.6 eV from measured ones on average; formation energies were 0.5 eV off for Schottky and Frenkel pairs, nearly all in halides, and a like calculation of neutral oxygen vacancies was 0.8 eV off."}, "notes": ["Charges from +2 to −2 were calculated, in a supercell of 49 atoms whose images lie 11.0 Å apart. There, at one mean-value k-point, away from Γ, VASP relaxed 15 defect structures with PBEsol, and then, with r²SCAN+rVV10, the best at each charge that the defect held. A relaxation stops, often at its first step in the second functional, once it is predicted to gain under 4 meV more in the first or 8 meV in the second, and that gain is counted. One that runs out of steps may have up to 50 meV left. The size correction (after Kumagai and Oba) uses a static permittivity of 10.3 to 11.1 by axis. Of three sites it is on the one that is lowest at a charge of +2, by 0.02 and 0.05 eV in PBEsol. Its other charges were started only there, and on another site its levels may differ.", "The remaining notes are on the crystal's structure and ground state.", "The gap in r²SCAN+rVV10 is typically 20 to 30% too narrow, by our tests."], "caution": "Some of these results are doubtful; see the notes after them.", "values": {"host_band_gap_eV": 1.66, "stable_charges": [2, 0, -2], "further_charges_may_be_stable": true, "transition_levels": [{"charges": "+2/0", "above_valence_band_eV": 0.23, "below_conduction_band_eV": 1.43}, {"charges": "0/-2", "above_valence_band_eV": 1.65, "below_conduction_band_eV": 0.01}], "formation_energy_with_fermi_level_at_valence_band_top_eV": {"+2": 1.0, "+1": 1.56, "0": 1.45, "-1": 3.19, "-2": 4.75}, "formation_energy_with_fermi_level_in_mid_gap_eV": 1.45, "growth_for_these_energies": {"favours_the_defect": "most", "chemical_potentials_from_elements_at_0_K_eV": {"Se": -0.82}, "in_equilibrium_with": ["the phases into which the crystal would decompose, in its place", "solid ZnIn₂Se₄ from the Materials Project", "solid ZnIn₂Te₄ from the Materials Project", "solid InTe (structure by analogy)", "solid ZnSe from the Materials Project"]}, "opposite_growth": {"chemical_potentials_from_elements_at_0_K_eV": {"Se": -0.46}, "in_equilibrium_with": ["the phases into which the crystal would decompose, in its place", "elemental Te", "solid ZnIn₂Se₄ from the Materials Project", "solid ZnIn₂Te₄ from the Materials Project"], "adds_to_formation_energy_eV": 0.36}, "capture_of_a_carrier": {"charge_before": 2, "captures": "electron", "zero_phonon_line_eV": 1.09, "relaxation_energy_eV": 1.01, "mean_phonon_energy_meV": 8, "huang_rhys_factor": 120.1, "classical_barrier_to_nonradiative_capture_eV": 0.0, "emission_peak_if_radiative_eV": null, "emission_width_at_300_K_eV": null}}, "structure": {"cell": {"a": 5.817, "b": 5.836, "c": 7.105, "alpha": 113.3, "beta": 113.18, "gamma": 90.82}, "sites": [["Zn", "1a", 0, 0, 0], ["In", "1a", 0.2588, 0.7745, 0.5139], ["In", "1a", 0.4881, 0.5154, 0.0026], ["Te", "1a", 0.8619, 0.3536, 0.2822], ["Se", "1a", 0.0892, 0.1414, 0.7466], ["Se", "1a", 0.385, 0.9214, 0.26], ["Se", "1a", 0.6464, 0.6243, 0.7455]], "relaxed_in": "r²SCAN+rVV10", "starting_structure": "a calculated one from the Open Quantum Materials Database"}, "ground_state": {"method": "r²SCAN+rVV10", "program": "our DFT code", "energy_above_hull_meV_per_atom": 9, "magnetic_order": "none"}, "notes_on_the_results": {"notes": ["Aligned by the mean electrostatic potential, HSE06's valence-band top lies 0.23 eV below r²SCAN+rVV10's, and its conduction-band bottom 0.20 eV above r²SCAN+rVV10's, whose gap is 1.23 eV with the supercell's settings. These values leave out spin–orbit coupling, which narrows the ground state's gap by 0.10 eV. Unless it is said below, a deep level stays put while those edges move, so its depth changes by that edge's shift.", "The level (+2/0) takes more than one electron at once (negative U), and there the charge +1 lies 0.34 eV higher. The level (0/−2) takes more than one electron at once, but there the charge −1 lies 0.09 eV higher, so near that a negative U isn't shown.", "At a charge of +2, its nearest Zn (at first 2.47 Å away) moves about 0.7 Å outwards, and its 2 nearest In (at first 2.61 Å away) move about 0.75 Å outwards. At a charge of 0, its nearest Zn (at first 2.47 Å away) moves about 0.7 Å outwards, and its 2 nearest In (at first 2.61 Å away) move about 0.45 Å inwards. At a charge of −2, one In atom nearby moves 1.0 Å towards the site, and then has 1 Zn at 2.69 Å, 2 Se at 2.78 to 2.86 Å, 1 In at 3.08 Å and 1 Te at 3.09 Å, while one other In atom moves 0.6 Å towards the site.", "These energies put the crystal 9 meV per atom above its competing phases of other formulas, which is within the functional's error, so it is taken as level with them, which narrows the chemical potentials' range or fixes them.", "At a charge of +2 the defect can capture an electron from the conduction-band bottom, which frees 1.09 eV. The atoms then move, by 15.0 amu^½ Å in mass-weighted distance, and give 1.01 eV to phonons, so the emission peaks at 0.08 eV. Of that relaxation, 0.06 eV is the correction for the cell's size, mostly for the ions' polarisation beyond it. The motion and its forces are only those within the cell. By the forces that set off that motion, the phonons' mean energy is 8 meV, and so the Huang–Rhys factor is 120. That makes the band 0.22 eV wide at half its height in the cold, and 0.54 eV at 300 K. The two states' parabolas cross 0.00 eV up, which is the classical barrier to capture without light. Any error in HSE06's gap passes into these energies. This capture is at the level (+2/+1), 0.57 eV above the valence-band top and 1.09 eV below the conduction-band bottom. That isn't among the levels above, since the state at a charge of +1 misses being stable by 0.34 eV where it comes nearest. In that state, with one unpaired electron and 57% of the atoms' spin on two In and two Te, its nearest Zn (at first 2.47 Å away) moves about 0.7 Å outwards, and its 2 nearest In (at first 2.61 Å away) move by up to 0.2 Å inwards. Stiff modes rule the phonons' mean energy, so the Huang–Rhys factor is a lower bound. By these energies so much of what the capture frees goes to phonons that it would hardly give light, so its peak and width are only for information. In our tests in GaN, this method's emission peaks were 0.15 to 0.9 eV too low.", "That near the valence-band top, and at so high a charge, (+2/0) may not lie in the gap at all, given the error of the correction for the cell's size. That near the conduction-band bottom, and at so high a charge, (0/−2) may not lie in the gap at all, given the error of the correction for the cell's size.", "A separate search, for the crystal's doping limits, found this defect lower, with a formation energy at the valence-band top of 4.59 eV at a charge of −2, though perhaps on another site. So a stable charge or a level may be missing or wrong here.", "The level (+2/0) lies inside r²SCAN's own valence band, and would leave the gap if it moved with that edge to HSE06's. The level (0/−2) lies inside r²SCAN's own conduction band, and would leave the gap if it moved with that edge to HSE06's. Only the nearest neighbours are listed, so longer bonds may be left out."]}, "run_times": {"this_property": ["Our DFT code, r²SCAN single point (7 atoms, 4×4×4 k-mesh): 17 s on 4 vCPUs (AMD EPYC).", "Our DFT code, r²SCAN single point (7 atoms, 240 k-points): 18 s on 16 vCPUs (AMD EPYC).", "Our DFT code, r²SCAN single point with band energies (7 atoms, 4×4×4 k-mesh, bands at 196 k-points): 18 s on 16 vCPUs (AMD EPYC).", "Our DFT code, r²SCAN single point with band energies (7 atoms, 4×4×4 k-mesh, bands at 7 k-points): 17 s on 4 vCPUs (AMD EPYC).", "Our DFT code, HSE06 single point with band energies (7 atoms, 100 k-points, bands at 2 k-points): 4.0 min on 16 vCPUs (AMD EPYC).", "Our DFT code, r²SCAN single point with band energies (7 atoms, 100 k-points, bands at 4 k-points): 18 s on 4 vCPUs (AMD EPYC).", "Our DFT code, r²SCAN DFPT Γ-point phonons, permittivity and Born charges with their ground state (7 atoms, 150 k-points, 648-point k-mesh for the density and further k-points of its own for the field's response): 4.7 min on 16 vCPUs (AMD EPYC).", "pydefect, finite-size charge corrections, 18 runs: 2 to 3 s each on 4 vCPUs (Intel Xeon), summing to 38 s.", "Its runs, timed or not, include those on the perfect crystal, and any on an element, but not those behind its hull of competing phases."]}}